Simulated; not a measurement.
{"formula": "Ti2Nb2GaC3", "space_group": "P6_3/mmc", "property": "optical response and colour of a metal", "method": {"name": "r²SCAN", "program": "dft", "known_error": "In our tests on 21 metals, its reflectance near 633 nm missed the measured one by 4 percentage points in the median, but by 19 to 28 in copper, TiN and AuAl₂, and in an earlier test by 38 in VN."}, "notes": ["The spectrum is that of independent particles, without local fields or spin–orbit coupling. The free electrons' damping isn't calculated, but taken as 0.1 eV. The transitions between bands are smeared by 0.1 eV, and their lifetimes, which would smooth peaks and dips, are left out.", "A reflectance is a flat surface's at normal incidence, and the colour is that of its mirror reflection in daylight. They and ε are means over polarisations. The film is free-standing and has that mean ε, and the sunlight is AM1.5G. The sphere is far smaller than the wavelength, and a value for a range is a mean over photon energy. The dip is the lowest clear local minimum from 390 to 750 nm, and its place is only rough.", "The lowest plasmon is taken as the first energy at which ε₁ rises through zero with an ε₂ under 2, or under 5 if that zero is sharp. The strongest peak of energy loss can lie far higher. Over 8 eV ε₁ often grazes zero, so the plasmon can be many eV wide, and another zero could have counted. Its energy hasn't been tested against measurement."], "values": {"unscreened_plasma_energy_of_free_electrons_eV": 2.97, "polarisation_of_plasmon_and_onset": "none, as they are those of the mean ε", "lowest_plasmon_eV": 17.67, "interband_onset_eV": null, "reflectance_percent": {"450 nm": 46, "550 nm": 61, "633 nm": 60, "650 nm": 59}, "permittivity_at_633_nm": {"ε1": 0.49, "ε2": 30}, "dip_in_reflectance": {"wavelength_nm": 720, "reflectance_percent": 57}, "interband_ε2": {"0.5 eV": 37, "0.75 eV": 32, "1 eV": 40, "1.25 eV": 36, "1.5 eV": 31, "2 eV": 29, "3 eV": 13, "5 eV": 11}, "colour_CIELAB": {"L*": 81, "a*": -4, "b*": 12, "C*": 13}, "sunlight_absorbed_by_an_opaque_piece_percent": 43, "daylight_through_a_10_nm_film_percent": 19, "width_of_hyperbolic_range_eV": 0.0, "absorption_of_a_small_sphere_in_water_um2_per_um3": {"400 to 700 nm": 14, "700 to 1350 nm": 3.8}, "mean_interband_ε2_from_800_to_2500_nm": 35}, "structure": {"cell": {"a": 3.123, "c": 23.55}, "sites": [["Ti", "4e", 0, 0, 0.1592], ["Nb", "4f", "1/3", "2/3", 0.0559], ["Ga", "2c", "1/3", "2/3", 0.25], ["C", "2a", 0, 0, 0], ["C", "4f", "1/3", "2/3", 0.6128]], "relaxed_in": "r²SCAN", "starting_structure": "a calculated one, made by putting other elements into a structure from the Materials Project or the Crystallography Open Database and relaxing it with the learned potential PET-OMat"}, "ground_state": {"method": "r²SCAN", "program": "dft", "energy_above_hull_meV_per_atom": 35, "magnetic_order": "none"}, "notes_on_the_results": {"notes": ["The mean ε₁ first rises through zero at 0.56 eV, but with an ε₂ of 38 that is too damped to count as a plasmon. The lowest zero that is sharp, or has little loss, is the plasmon at 17.67 eV.", "Up to 8 eV, the mean ε₂ of the transitions between bands has a local peak of 41 at 1.0 eV. It is already over 1 at 0.3 eV, the lowest energy that is looked at, so no onset is given. A clear window, in which it stays under 1 just above the plasmon, is looked for only where the plasmon lies under 5 eV.", "At 633 nm, by axis, ε is 3.9 + 29i across c and −6.4 + 34i along c. Depending on the polarisation, it reflects 57% across c and 65% along c, a contrast of 8 points.", "The absorption of a small sphere of it in water has no strong, clear peak between 0.5 and 5 eV, but rises to 42 μm² per μm³ by 5 eV. The sphere's plasmon needs ε₁ near −3.5 and a small ε₂.", "From 5.06 eV to 5.41 eV, ε₁ is negative for one polarisation and positive for another, and that is the widest of several such stretches. But to count as hyperbolic it has to be larger in size than ε₂ in both, and no such range is 0.05 eV wide. Within that stretch it comes nearest at 5.28 eV, where ε is −0.86 + 10i across c and 1.8 + 12i along c."]}, "run_times": {"this_property": ["r²SCAN single point with independent-particle optics (16 atoms, 392 k-points, 180 bands, k·p interpolation between the k-points): 2.5 min on 4 vCPUs (AMD EPYC)."]}}